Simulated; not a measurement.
{"formula": "FePO4", "space_group": "Pnma", "property": "Bader charges", "method": {"name": "r²SCAN+U (U = 2.5 eV on Fe), with Bader's analysis of the density", "program": "our DFT code", "known_error": "In our tests on over 100 crystals, our DFT code's and VASP's mean charges of an element differed by 0.01 e in the median, and by about 0.3 e at most, in perchlorates, where our DFT code's match a calculation with all the electrons."}, "notes": ["A Bader charge is not an oxidation state: in a salt it's usually smaller, and in an alloy it also counts how the atoms share the space.", "Our own script averages the atoms' charges, and gives any maximum of the density on a bond between two like atoms of a non-metal or metalloid to those atoms.", "The remaining notes are on the crystal's structure and ground state.", "A crystal with this formula and space group has been made, but this one began from another, predicted structure, and needn't have the same arrangement of atoms.", "In our tests on oxides, the gap in r²SCAN with a U missed measured ones by 0.5 eV on average, and was about as often too wide as too narrow.", "r²SCAN+U can choose the wrong magnetic order, or give one to a crystal that really has none."], "caution": "The crystal's structure or ground state is in some doubt; see the notes after the results.", "structure": {"cell": {"a": 8.643, "b": 6.509, "c": 4.721}, "sites": [["Fe", "4a", 0, 0, 0], ["P", "4c", 0.1767, 0.25, 0.4728], ["O", "4c", 0.1196, 0.25, 0.7844], ["O", "4c", 0.3575, 0.25, 0.4418], ["O", "8d", 0.1213, 0.0551, 0.3275]], "relaxed_in": "r²SCAN+U (U = 2.5 eV on Fe)", "starting_structure": "a calculated one from the Alexandria database"}, "values": {"mean_charges_e": {"Fe": 2.03, "P": 3.89, "O": -1.48}, "mean_basin_volumes_Å3": {"Fe": 7.9, "P": 2.8, "O": 13.9}}, "ground_state": {"method": "r²SCAN+U", "program": "our DFT code", "energy_above_hull_meV_per_atom": 9, "magnetic_order": "antiferromagnetic"}, "notes_on_the_results": {"notes": ["The remaining notes are on the crystal's structure and ground state.", "The crystal lies 9 meV per atom above another structure of this formula, one from the Materials Project in space group P-1."]}, "run_times": {"this_property": ["Our DFT code, r²SCAN+U single point with Bader charges (24 atoms, 144 k-points, spin-polarised): 18 s on 16 vCPUs (AMD EPYC)."]}}